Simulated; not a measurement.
{"formula": "MgV5O10", "space_group": "P1", "property": "spontaneous polarisation and its reversal", "method": {"name": "r²SCAN+U (U = 1 eV on V), with a search for a non-polar structure from which the Berry phase could be followed, at 0 K", "program": "The DFT code, with our own scripts for that search", "known_error": "The error of these figures isn't known, since our tests against measurement counted no such run."}, "notes": ["The remaining notes are on the crystal's structure and ground state.", "In our tests on oxides, the gap in r²SCAN with a U missed measured ones by 0.5 eV on average, and was about as often too wide as too narrow.", "r²SCAN+U can choose the wrong magnetic order, or give one to a crystal that really has none."], "caution": "Some of these results are doubtful; see the notes after them.", "values": {"spontaneous_polarisation_μC_per_cm2": null, "switching_barrier_upper_bound_meV_per_atom": null, "polar_well_depth_upper_bound_meV_per_atom": null, "ideal_switching_field_upper_bound_MV_per_cm": null}, "structure": {"cell": {"a": 5.267, "b": 5.523, "c": 7.22, "alpha": 78.64, "beta": 69.79, "gamma": 62.59}, "sites": [["Mg", "1a", 0, 0, 0], ["V", "1a", 0.1408, 0.5162, 0.8215], ["V", "1a", 0.4001, 0.0612, 0.2261], ["V", "1a", 0.5473, 0.557, 0.0556], ["V", "1a", 0.7141, 0.5426, 0.6037], ["V", "1a", 0.832, 0.0342, 0.4527], ["O", "1a", 0.0336, 0.2451, 0.4356], ["O", "1a", 0.2005, 0.8476, 0.2256], ["O", "1a", 0.3011, 0.2998, 0.0416], ["O", "1a", 0.3668, 0.7194, 0.8391], ["O", "1a", 0.5135, 0.3274, 0.625], ["O", "1a", 0.6008, 0.816, 0.4351], ["O", "1a", 0.6705, 0.2284, 0.2254], ["O", "1a", 0.7626, 0.771, 0.0335], ["O", "1a", 0.9016, 0.3361, 0.8277], ["O", "1a", 0.9427, 0.7607, 0.6206]], "relaxed_in": "r²SCAN+U (U = 1 eV on V)", "starting_structure": "a calculated one from the Materials Project"}, "ground_state": {"method": "r²SCAN+U", "program": "dft", "energy_above_hull_meV_per_atom": 68, "magnetic_order": "ferromagnetic"}, "notes_on_the_results": {"notes": ["No polarisation or barrier is given. The reference is a non-polar structure halfway to the reversed crystal, but it came out with no gap, or one under 0.15 eV, which in a magnet may be a failing of the calculation. Each atom is taken straight to a nearby place of its kind in the reversed copy, so routes on which a group turns far, and most on which layers slide, aren't tried.", "Relaxed with its symmetry held, the reference has space group C2/m, and came out 23.3 meV per atom above the crystal.", "With its own axes and origin, it has a = 9.819 Å, b = 5.114 Å, c = 6.983 Å and beta = 108.32°, with Mg at 2a (0, 0, 0), V at 2c (0, 0, 0.5), V at 4i (0.3239, 0, 0.1235), V at 4i (0.3661, 0, 0.7065), O at 4i (0.2118, 0, 0.5193), O at 8j (0.0243, 0.2666, 0.7112) and O at 8j (0.1653, 0.2595, 0.0984).", "The calculations for this reference didn't settle, so no depth is given for the polar well.", "With a U this crystal's electrons have several states, which weren't searched again in the reference. That could therefore lie lower, so its energy, the well's depth and the field aren't given as values. Where a reference slides back into the crystal, it is relaxed again from a symmetric filling of the orbitals, which can leave it tens of meV per atom too high."]}, "run_times": {"this_property": ["r²SCAN+U relaxation, 3 runs (16 atoms, spin-polarised): from 83 s (120 k-points, 17 steps) to 3.4 min (252 k-points, 11 steps) on 16 vCPUs (AMD EPYC), summing to 6.4 min."]}}